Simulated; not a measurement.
{"formula": "BaCuGaF6", "space_group": "C2", "property": "band gap", "method": {"name": "HSE06, without phonons or spin–orbit coupling, but for the values that name the coupling", "program": "dft", "known_error": "In our tests on 80 compounds of Cu or Ag, HSE06 missed the measured gap by 0.35 eV on average, and was usually too narrow."}, "notes": ["Coordinates of k are in the reciprocal axes of the conventional cell."], "values": {"band_gap_eV": 3.38, "gap_type": "indirect", "valence_top_at": "zone-boundary point k = (0, 1, 0.5)", "conduction_bottom_at": "Γ", "least_direct_gap_eV": 3.52, "least_direct_gap_at": "Γ", "band_gap_with_spin_orbit_eV": 3.36}, "structure": {"cell": {"a": 5.566, "b": 9.66, "c": 5.245, "beta": 92.63}, "sites": [["Ba", "2a", 0, 0, 0], ["Cu", "2b", 0, 0.3341, 0.5], ["Ga", "2b", 0, 0.678, 0.5], ["F", "4c", 0.1785, 0.543, 0.3359], ["F", "4c", 0.1846, 0.821, 0.3366], ["F", "4c", 0.2258, 0.693, 0.7764]], "relaxed_in": "r²SCAN", "starting_structure": "a calculated one from the Alexandria database"}, "ground_state": {"method": "r²SCAN", "program": "dft", "energy_above_hull_meV_per_atom": 127, "band_gap_eV": 1.78, "magnetic_order": "none"}, "notes_on_the_results": {"notes": ["The gap with spin–orbit coupling is HSE06's, less the 0.02 eV that the coupling takes from the gap in r²SCAN on this structure."]}, "run_times": {"this_property": ["HSE06 single point (9 atoms, 64 k-points): 13 s on 16 vCPUs (AMD EPYC).", "r²SCAN+SOC single point with band energies (9 atoms, 64 k-points, with a search for the band edges over many further k-points): 25 s on 16 vCPUs (AMD EPYC).", "Together these used 10 vCPU-minutes.", "Of these, the runs added for a study of the band edges with spin–orbit coupling (methods run: r²SCAN+SOC) used 6.7 vCPU-minutes.", "A calculation may also rest on runs that weren't added for it."]}}